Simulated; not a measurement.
{"material": "amorphous SiO₂/largely crystalline HfO₂ with an oxide layer of 50% Ac and 50% P", "family": "dipole layers between amorphous silica and largely crystalline hafnia", "design": {"dopant": "P", "codopant": "Ac", "share": 50}, "added_cations_1e14_per_cm2": {"Ac": 3.63, "P": 3.63}, "method": "Learned potentials made this structure. NEP89 quenched the two films, and PET-MAD relaxed them, and then, with every mass set to 25 u, melted the middle of the stack at 5000 K, held it at 3200 K for 4.5 ps, cooled it to 1400 K in 9 ps and then to 100 K, and relaxed it. r²SCAN at 500 eV (PAW, Γ point, dipole correction) then relaxed it for up to 12 steps, towards 0.12 eV/Å. Atoms tagged 0 stayed where the potentials put them, and those tagged 2 moved as one body. The undoped stacks' and crystalline oxides' values were calculated beforehand in the DFT code, with the same PAW files. A threshold shift is the vacuum step of a blank, which is the same stack with a layer of HfO₂, less this stack's. In trials with P alone, no chain of bonds joined the silica to the hafnia in 3 of 16 cells. The shift of such a cell is that of two separate faces with the oxide between them, and not of a bonded gate stack.", "check_against_measurements": "This method missed its check: for six elements, differences between mean shifts were 0.32 V off, where 0.25 was allowed and predicting no change gives 0.44. That supports a large change's direction, and not its size. The other quantities are unchecked. No measured shift was compared for Ac. No measured shift was compared for P.", "limits": "There is no silicon channel, gate metal or fixed charge, and the layer was put at the interface by hand. The potentials have no explicit long-range electrostatics. PET-MAD's energies favour large dipoles more than r²SCAN's do, so it probably exaggerates differences between layers. The slab's free faces can set its gap. The melt's height is fixed by an assumed volume for each oxide, which the added thickness mostly repeats.", "note": "This is one small glass. Its step scatters from glass to glass by 0.6 to 1.2 V, depending on the layer, so only the mean of many is a prediction. A state's shares are as the DFT code divides it among the atoms, and another division would give other shares.", "zero_of_the_shifts": "The blank only adds HfO₂ to HfO₂, which should shift nothing, yet its vacuum step lies 0.26 ± 0.05 V from that of the stack with no layer, for an unknown cause. So the zero of these shifts is unsure by about that much, and those from the blank were mostly more negative than the measured ones.", "threshold_shift_of_all_cells_V": {"mean": -0.328, "standard_error": 0.091, "cells": 127, "mean_from_the_stack_with_no_layer": -0.067}, "r2SCAN": {"vacuum_step_hafnia_less_silica_eV": -1.267, "slab_gap_eV": 4.065, "highest_filled_state_shares": {"O": 0.94, "Si": 0.02, "Hf": 0.01, "P": 0.0, "Ac": 0.02}, "lowest_empty_state_shares": {"O": 0.42, "Si": 0.0, "Hf": 0.58, "P": 0.0, "Ac": 0.0}, "threshold_shift_V": 0.176, "largest_force_left_eV_per_angstrom": 0.076, "dopants": {"Ac": {"effective_coordination_number": 5.65, "oxygen_bond_angstrom": 2.538, "share_of_its_oxygens_on_Si": 0.41, "share_of_its_oxygens_on_Hf": 0.32}, "P": {"effective_coordination_number": 3.92, "oxygen_bond_angstrom": 1.541, "share_of_its_oxygens_on_Si": 0.25, "share_of_its_oxygens_on_Hf": 0.38}}, "Si_O_Si_bridges": 43, "oxygens_on_one_Si": 10, "O_O_bonds": 0}, "structure_from_the_learned_potentials": {"cell_angstrom": [10.5, 10.5, 30.0], "elements": "O O O Si O O Si Si O O O O O O Si O O Si Si O O O Si O O Si Si Si Si O O O Si Si O O O O O O O O O Si O Si O O O O O O Si Si Si O Si O Si O Si O O Si O Si Si O O O O O O O Hf Hf O O O Hf O O O Hf O Hf Hf O O O O Hf O Hf O O Hf O Hf O Hf O O Hf O Hf O O O O O O Hf O O O O Hf Hf Hf O O O O O Hf O Hf O O O Hf Hf Hf O O Hf O Hf O O O O O O P P O P O O O O Ac O O Ac O Ac O Ac O O O O O O P", "tags": "010101000100110001111001111100000010100001110011001100111000000011110011212111122111122221111111211112222122122221112211222111121211211221221121111111111111111111111111", "positions_angstrom": [[1.491, 1.993, 8.74], [2.281, 4.091, 10.19], [9.067, 2.102, 5.234], [6.212, 6.362, 14.745], [9.126, 8.83, 7.391], [0.488, 4.274, 12.111], [10.117, 4.784, 8.115], [3.852, 3.66, 6.403], [1.049, 8.034, 7.458], [6.384, 9.734, 12.042], [8.272, 7.332, 5.391], [5.706, 0.946, 7.961], [7.379, 1.969, 9.886], [0.324, 10.252, 8.618], [5.2, 6.271, 7.017], [8.322, 10.027, 5.196], [3.523, 3.583, 7.963], [0.633, 0.939, 9.57], [3.532, 6.136, 13.642], [0.568, 7.083, 13.793], [4.994, 8.672, 10.032], [2.605, 4.09, 5.49], [10.39, 8.672, 8.394], [1.644, 0.475, 10.85], [9.178, 6.141, 11.848], [8.508, 1.979, 11.042], [6.448, 8.971, 10.566], [9.656, 4.722, 11.279], [1.323, 4.971, 5.865], [8.034, 4.657, 5.588], [4.728, 7.453, 6.011], [4.507, 6.543, 8.465], [7.152, 0.854, 8.712], [3.943, 8.838, 6.307], [2.638, 7.65, 10.121], [4.949, 4.838, 6.313], [9.978, 4.718, 9.712], [9.481, 3.463, 7.411], [6.614, 1.457, 5.515], [8.233, 0.871, 7.493], [0.058, 4.29, 5.125], [7.251, 9.947, 9.541], [2.942, 5.113, 12.506], [3.858, 7.892, 9.148], [1.112, 4.947, 7.493], [1.286, 8.006, 5.846], [9.912, 1.631, 10.337], [3.43, 7.65, 13.124], [4.82, 10.1, 5.88], [6.773, 6.34, 7.278], [8.618, 3.496, 11.675], [10.285, 8.086, 9.868], [9.26, 3.594, 5.794], [5.319, 1.043, 6.37], [2.737, 2.938, 9.164], [7.246, 6.735, 13.491], [7.724, 10.063, 12.973], [9.29, 6.03, 7.476], [9.034, 8.709, 5.767], [0.013, 8.662, 5.117], [8.076, 6.075, 6.394], [2.578, 8.879, 5.457], [1.52, 6.485, 5.368], [8.101, 0.973, 5.87], [7.216, 7.578, 10.902], [2.058, 4.036, 11.782], [8.078, 7.284, 12.248], [3.623, 1.876, 10.146], [3.565, 8.89, 7.886], [4.25, 2.17, 5.974], [7.23, 10.23, 14.454], [8.743, 8.774, 12.631], [6.967, 5.532, 24.176], [6.753, 4.558, 20.91], [4.255, 5.769, 24.276], [1.926, 7.207, 19.616], [3.301, 1.366, 18.769], [3.134, 9.018, 19.2], [0.174, 4.893, 15.014], [4.372, 1.867, 24.315], [8.279, 0.418, 24.318], [1.524, 3.982, 17.468], [8.509, 7.56, 19.941], [7.141, 7.062, 18.567], [7.337, 8.529, 17.391], [7.036, 7.46, 23.49], [1.473, 3.725, 22.707], [5.333, 7.482, 24.709], [0.053, 3.65, 24.295], [5.95, 5.37, 18.394], [0.574, 8.762, 18.89], [9.728, 1.878, 20.35], [4.728, 1.562, 14.881], [5.352, 1.68, 19.035], [8.346, 1.458, 21.924], [0.424, 5.856, 19.127], [9.629, 9.24, 24.111], [3.161, 5.614, 19.18], [1.701, 0.053, 18.791], [0.357, 2.014, 22.141], [9.8, 9.058, 20.482], [8.095, 8.218, 24.883], [8.382, 6.342, 22.345], [9.245, 5.269, 23.87], [5.762, 2.116, 22.883], [4.507, 8.951, 20.654], [2.786, 2.276, 23.234], [4.965, 5.556, 22.461], [6.976, 5.373, 15.772], [2.401, 5.182, 23.713], [3.05, 0.158, 24.475], [8.554, 9.173, 22.401], [6.457, 4.038, 22.728], [9.03, 0.14, 19.445], [3.484, 9.879, 22.153], [2.997, 7.342, 21.317], [10.328, 6.929, 24.356], [4.244, 9.096, 23.945], [2.498, 3.348, 19.047], [4.94, 5.363, 20.156], [4.702, 3.817, 24.79], [5.563, 0.177, 24.436], [8.09, 3.456, 23.774], [1.448, 0.131, 16.779], [0.389, 7.359, 21.099], [9.426, 5.726, 20.533], [5.623, 0.134, 20.3], [9.456, 1.961, 23.652], [0.829, 1.91, 19.113], [0.277, 0.512, 24.263], [1.178, 1.914, 14.937], [7.187, 4.029, 17.358], [6.899, 0.276, 22.81], [10.423, 5.029, 17.322], [1.774, 10.002, 14.363], [2.948, 7.51, 24.171], [1.758, 0.38, 22.742], [9.357, 3.758, 20.285], [1.365, 6.987, 22.964], [5.87, 8.931, 22.542], [0.909, 10.428, 20.847], [0.092, 5.239, 22.294], [0.907, 8.956, 23.079], [5.64, 7.389, 20.004], [1.971, 3.842, 20.848], [0.951, 6.245, 14.977], [2.927, 1.25, 11.401], [5.645, 0.676, 17.046], [1.013, 0.43, 15.311], [3.714, 0.276, 12.164], [7.046, 2.338, 15.737], [5.118, 3.069, 17.019], [7.198, 2.359, 18.596], [9.509, 2.799, 14.572], [2.493, 5.945, 14.926], [8.343, 0.993, 12.337], [8.159, 0.078, 17.056], [9.945, 0.27, 15.268], [4.531, 9.586, 14.323], [5.551, 7.72, 15.267], [1.264, 8.34, 11.81], [2.396, 2.466, 12.224], [4.534, 3.359, 19.811], [8.496, 5.502, 18.285], [0.631, 6.784, 16.381], [9.142, 3.507, 16.764], [4.975, 5.541, 14.014], [5.561, 1.929, 16.065]]}, "structure_after_r2SCAN": {"cell_angstrom": [10.5, 10.5, 30.0], "elements": "O O O Si O O Si Si O O O O O O Si O O Si Si O O O Si O O Si Si Si Si O O O Si Si O O O O O O O O O Si O Si O O O O O O Si Si Si O Si O Si O Si O O Si O Si Si O O O O O O O Hf Hf O O O Hf O O O Hf O Hf Hf O O O O Hf O Hf O O Hf O Hf O Hf O O Hf O Hf O O O O O O Hf O O O O Hf Hf Hf O O O O O Hf O Hf O O O Hf Hf Hf O O Hf O Hf O O O O O O P P O P O O O O Ac O O Ac O Ac O Ac O O O O O O P", "tags": "010101000100110001111001111100000010100001110011001100111000000011110011212111122111122221111111211112222122122221112211222111121211211221221121111111111111111111111111", "positions_angstrom": [[1.491, 1.993, 8.74], [2.279, 4.089, 10.172], [9.067, 2.102, 5.234], [6.26, 6.304, 14.595], [9.126, 8.83, 7.391], [0.495, 4.173, 12.096], [10.117, 4.784, 8.115], [3.852, 3.66, 6.403], [1.049, 8.034, 7.458], [6.425, 9.691, 11.982], [8.272, 7.332, 5.391], [5.706, 0.946, 7.961], [7.366, 1.99, 9.862], [0.343, 10.254, 8.594], [5.2, 6.271, 7.017], [8.322, 10.027, 5.196], [3.523, 3.583, 7.963], [0.643, 0.93, 9.561], [3.59, 6.156, 13.56], [0.629, 7.141, 13.766], [5.043, 8.657, 9.974], [2.605, 4.09, 5.49], [10.39, 8.672, 8.394], [1.662, 0.512, 10.847], [9.26, 6.132, 11.814], [8.505, 1.981, 11.005], [6.494, 8.941, 10.51], [9.69, 4.702, 11.261], [1.323, 4.971, 5.865], [8.034, 4.657, 5.588], [4.728, 7.453, 6.011], [4.507, 6.543, 8.465], [7.152, 0.854, 8.712], [3.943, 8.838, 6.307], [2.652, 7.648, 10.105], [4.949, 4.838, 6.313], [10.008, 4.694, 9.701], [9.481, 3.463, 7.411], [6.614, 1.457, 5.515], [8.233, 0.871, 7.493], [0.058, 4.29, 5.125], [7.29, 9.949, 9.512], [2.91, 5.168, 12.441], [3.865, 7.89, 9.146], [1.112, 4.947, 7.493], [1.286, 8.006, 5.846], [9.91, 1.623, 10.309], [3.51, 7.675, 13.066], [4.82, 10.1, 5.88], [6.773, 6.34, 7.278], [8.617, 3.499, 11.635], [10.258, 8.107, 9.863], [9.26, 3.594, 5.794], [5.319, 1.043, 6.37], [2.737, 2.934, 9.157], [7.282, 6.73, 13.36], [7.756, 10.039, 12.902], [9.29, 6.03, 7.476], [9.034, 8.709, 5.767], [0.013, 8.662, 5.117], [8.076, 6.075, 6.394], [2.578, 8.879, 5.457], [1.52, 6.485, 5.368], [8.101, 0.973, 5.87], [7.299, 7.561, 10.795], [2.087, 4.023, 11.767], [8.148, 7.287, 12.153], [3.65, 1.875, 10.092], [3.565, 8.89, 7.886], [4.25, 2.17, 5.974], [7.239, 10.197, 14.377], [8.793, 8.776, 12.564], [7.078, 5.582, 23.907], [6.905, 4.633, 20.658], [4.366, 5.819, 24.007], [2.029, 7.234, 19.34], [3.416, 1.376, 18.544], [3.261, 9.056, 18.921], [0.243, 4.959, 14.942], [4.483, 1.916, 24.047], [8.39, 0.468, 24.049], [1.632, 4.001, 17.254], [8.628, 7.609, 19.673], [7.231, 7.107, 18.328], [7.408, 8.574, 17.184], [7.148, 7.51, 23.221], [1.584, 3.775, 22.438], [5.445, 7.532, 24.44], [0.164, 3.7, 24.026], [6.043, 5.404, 18.156], [0.705, 8.787, 18.64], [9.832, 1.916, 20.081], [4.766, 1.643, 14.696], [5.448, 1.702, 18.826], [8.459, 1.508, 21.66], [0.532, 5.87, 18.936], [9.741, 9.29, 23.842], [3.281, 5.651, 18.904], [1.804, 0.085, 18.537], [0.466, 2.075, 21.869], [9.92, 9.084, 20.222], [8.207, 8.268, 24.614], [8.494, 6.392, 22.076], [9.357, 5.319, 23.601], [5.874, 2.166, 22.614], [4.605, 8.99, 20.386], [2.897, 2.326, 22.965], [5.077, 5.606, 22.192], [7.086, 5.283, 15.541], [2.512, 5.232, 23.444], [3.161, 0.208, 24.206], [8.666, 9.223, 22.132], [6.568, 4.088, 22.459], [9.184, 0.17, 19.179], [3.583, 9.914, 21.886], [3.11, 7.384, 21.041], [10.44, 6.979, 24.087], [4.356, 9.146, 23.676], [2.627, 3.362, 18.799], [5.03, 5.412, 19.898], [4.814, 3.867, 24.521], [5.674, 0.227, 24.167], [8.202, 3.506, 23.505], [1.508, 0.181, 16.53], [0.507, 7.406, 20.849], [9.5, 5.76, 20.281], [5.735, 0.181, 20.111], [9.568, 2.011, 23.384], [0.969, 1.947, 18.887], [0.389, 0.562, 23.994], [1.248, 1.973, 14.713], [7.282, 4.034, 17.174], [7.01, 0.326, 22.541], [10.506, 5.006, 17.163], [1.821, 10.055, 14.123], [3.06, 7.56, 23.902], [1.87, 0.43, 22.473], [9.49, 3.794, 19.962], [1.476, 7.037, 22.695], [5.981, 8.98, 22.274], [1.03, 10.465, 20.593], [0.191, 5.269, 22.02], [1.018, 9.006, 22.81], [5.745, 7.429, 19.764], [2.121, 3.896, 20.595], [1.044, 6.296, 14.927], [2.986, 1.251, 11.366], [5.681, 0.694, 16.833], [1.068, 0.495, 15.063], [3.795, 0.262, 12.076], [7.097, 2.361, 15.551], [5.189, 3.092, 16.859], [7.301, 2.338, 18.395], [9.543, 2.875, 14.364], [2.578, 5.98, 14.866], [8.35, 0.988, 12.288], [8.242, 0.142, 16.807], [10.008, 0.329, 15.001], [4.63, 9.592, 14.308], [5.585, 7.614, 15.202], [1.324, 8.429, 11.832], [2.506, 2.476, 12.204], [4.664, 3.39, 19.598], [8.585, 5.539, 18.062], [0.748, 6.824, 16.336], [9.233, 3.474, 16.618], [5.023, 5.492, 13.856], [5.612, 1.967, 15.876]]}, "run_times": ["melt and quench of 2 cells with the learned potential PET-MAD, 64 runs (168 atoms): 2,144 to 7,727 s each on 4 vCPUs (AMD EPYC, Intel Xeon).", "r²SCAN relaxation, 127 runs (168 atoms): 392 to 2,006 s each on 16 vCPUs (AMD EPYC, Intel Xeon).", "HSE06 single point, 4 runs (168 atoms): 931 to 1,715 s each on 16 vCPUs (AMD EPYC, Intel Xeon)."]}